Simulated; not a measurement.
{"material": "amorphous SiO₂/largely crystalline HfO₂ with an oxide layer of 75% Gd and 25% B", "family": "dipole layers between amorphous silica and largely crystalline hafnia", "design": {"dopant": "B", "codopant": "Gd", "share": 75}, "added_cations_1e14_per_cm2": {"B": 1.81, "Gd": 5.44}, "method": "Learned potentials made this structure. NEP89 quenched the two films, and PET-MAD relaxed them, and then, with every mass set to 25 u, melted the middle of the stack at 5000 K, held it at 3200 K for 4.5 ps, cooled it to 1400 K in 9 ps and then to 100 K, and relaxed it. r²SCAN in VASP at 420 eV (PAW, Γ point, dipole correction) then relaxed it for up to 12 steps, towards 0.12 eV/Å. Atoms tagged 0 stayed where the potentials put them, and those tagged 2 moved as one body. A threshold shift is the vacuum step of a blank, which is the same stack with a layer of HfO₂, less this stack's. The learned potential is poor for open 4f shells, so it melted Y in place of Gd, and only the DFT relaxation tells the two apart. There Gd is trivalent, with its 4f electrons held in the core, so their levels are left out of the gap. Our DFT code has no PAW file of Eu, Gd or Yb with 4f in the core, so VASP calculated these cells. The undoped ones are our DFT code's.", "check_against_measurements": "This method missed its check: for six elements, differences between mean shifts were 0.32 V off, where 0.25 was allowed and predicting no change gives 0.44. That supports a large change's direction, and not its size. The other quantities are unchecked. No measured shift was compared for B. Measured with Gd alone, in other stacks: about −0.35 V from a cap of unknown dose, though +0.11 V without the gate's silicon overlayer (Caraveo-Frescas et al., Applied Physics Letters, 2012).", "limits": "There is no silicon channel, gate metal or fixed charge, and the layer was put at the interface by hand. The potentials have no explicit long-range electrostatics. PET-MAD's energies favour large dipoles more than r²SCAN's do, so it probably exaggerates differences between layers. The slab's free faces can set its gap. The melt's height is fixed by an assumed volume for each oxide, which the added thickness mostly repeats.", "note": "This is one small glass. Its step scatters from glass to glass by 0.6 to 1.2 V, depending on the layer, so only the mean of many is a prediction. A state's shares are of its weight inside VASP's PAW spheres, and another division would give other shares.", "zero_of_the_shifts": "The blank only adds HfO₂ to HfO₂, which should shift nothing, yet its vacuum step lies 0.26 ± 0.05 V from that of the stack with no layer, for an unknown cause. So the zero of these shifts is unsure by about that much, and those from the blank were mostly more negative than the measured ones.", "threshold_shift_of_all_cells_V": {"mean": -0.361, "standard_error": 0.087, "cells": 128, "mean_from_the_stack_with_no_layer": -0.096}, "r2SCAN": {"vacuum_step_hafnia_less_silica_eV": -0.645, "slab_gap_eV": 3.714, "highest_filled_state_shares": {"O": 0.93, "Si": 0.0, "Hf": 0.06, "Gd": 0.02, "B": 0.0}, "lowest_empty_state_shares": {"O": 0.24, "Si": 0.0, "Hf": 0.76, "Gd": 0.0, "B": 0.0}, "threshold_shift_V": -0.751, "largest_force_left_eV_per_angstrom": 0.117, "dopants": {"B": {"effective_coordination_number": 2.96, "oxygen_bond_angstrom": 1.379, "share_of_its_oxygens_on_Si": 0.0, "share_of_its_oxygens_on_Hf": 0.5}, "Gd": {"effective_coordination_number": 5.27, "oxygen_bond_angstrom": 2.28, "share_of_its_oxygens_on_Si": 0.32, "share_of_its_oxygens_on_Hf": 0.64}}, "Si_O_Si_bridges": 44, "oxygens_on_one_Si": 8, "O_O_bonds": 0}, "structure_from_the_learned_potentials": {"cell_angstrom": [10.5, 10.5, 29.0], "elements": "O O Si O Si O O O O O Si Si O O O O O O O Si O O Si O O O O O Si O O O O Si O Si O Si O O Si O O O Si O O O Si O Si Si Si Si Si O O O O O O O O O Si Si Si Si O Si O Si O O O Hf O O O O O O O Hf Hf O O O O O Hf Hf O O O O O O Hf Hf O O Hf O Hf O O Hf Hf O Hf Hf O O Hf O Hf O O Hf O O O O O O Hf O Hf O O Hf O O O Hf O Hf Hf O O Hf Hf O Gd Gd O Gd Gd O O O Gd O B B O Gd O O O O O O", "tags": "11101100100001111100010011001010101110101001101101000000001100000111111121221212111222211121221111211111122112211222122221212222112211121122211211111111111111111111", "positions_angstrom": [[2.37, 3.475, 11.994], [10.217, 4.679, 9.507], [2.184, 0.558, 9.492], [2.556, 7.418, 8.708], [1.445, 2.1, 11.885], [8.698, 1.707, 13.836], [2.048, 0.667, 7.881], [3.734, 3.728, 5.947], [1.64, 9.559, 9.85], [0.396, 8.59, 7.663], [4.088, 7.032, 8.358], [5.14, 9.681, 6.828], [4.251, 5.845, 7.27], [4.806, 2.471, 11.934], [5.097, 10.384, 12.043], [8.093, 3.897, 12.438], [0.164, 7.343, 9.891], [0.803, 5.59, 11.684], [7.866, 5.01, 7.558], [4.957, 4.532, 6.632], [5.914, 10.472, 8.03], [8.272, 10.488, 9.219], [1.022, 4.642, 8.521], [4.654, 8.32, 7.568], [6.282, 1.354, 10.162], [6.419, 8.927, 10.228], [7.579, 8.41, 7.859], [7.849, 2.363, 8.298], [8.942, 2.495, 12.456], [9.134, 9.117, 5.786], [9.709, 10.102, 15.26], [1.551, 3.405, 7.609], [7.158, 4.219, 9.947], [1.189, 8.236, 9.011], [7.233, 8.907, 12.834], [10.184, 5.957, 10.56], [4.837, 7.924, 12.061], [7.139, 3.821, 8.378], [3.517, 5.702, 11.78], [9.204, 5.132, 5.415], [2.214, 4.918, 11.259], [6.347, 9.361, 5.753], [3.873, 10.435, 6.155], [2.24, 4.846, 9.617], [6.051, 9.039, 11.806], [7.524, 7.031, 5.672], [6.173, 5.675, 11.846], [1.294, 1.652, 10.314], [2.306, 0.413, 6.297], [3.711, 0.783, 10.009], [7.704, 5.474, 6.01], [7.001, 9.549, 8.853], [0.225, 5.644, 5.803], [2.143, 3.384, 6.067], [7.676, 8.526, 6.233], [5.615, 3.677, 7.848], [6.231, 4.824, 5.603], [2.024, 1.841, 5.564], [4.873, 6.63, 9.712], [8.673, 1.827, 10.997], [0.423, 7.21, 5.347], [0.58, 5.734, 7.397], [1.295, 9.807, 5.632], [1.266, 4.502, 5.238], [0.193, 8.676, 6.072], [4.857, 6.461, 11.326], [7.526, 4.943, 11.338], [7.819, 1.464, 9.686], [8.687, 6.069, 11.129], [5.877, 5.746, 15.678], [5.806, 7.36, 15.55], [4.935, 1.205, 11.012], [9.12, 6.957, 21.927], [2.344, 2.687, 18.561], [7.37, 9.71, 23.701], [5.623, 8.421, 23.321], [3.778, 5.525, 19.879], [2.124, 4.438, 21.737], [1.225, 5.349, 17.207], [3.874, 2.027, 23.76], [9.123, 6.061, 18.244], [7.422, 0.933, 19.977], [7.375, 5.155, 15.516], [9.126, 3.179, 23.325], [0.372, 0.594, 22.226], [5.628, 4.429, 21.74], [0.376, 2.027, 23.754], [1.246, 1.138, 15.972], [0.477, 10.009, 18.031], [7.225, 3.826, 18.794], [9.121, 8.422, 23.319], [8.927, 4.609, 19.576], [3.867, 9.712, 23.695], [7.371, 7.27, 23.748], [5.87, 7.066, 18.405], [4.668, 5.162, 14.704], [8.352, 7.763, 16.513], [0.597, 0.853, 20.14], [7.372, 5.838, 22.221], [7.796, 7.708, 18.391], [5.085, 1.851, 17.707], [3.349, 6.73, 17.272], [5.683, 5.281, 19.119], [3.144, 10.319, 17.76], [2.051, 9.973, 19.448], [3.869, 7.272, 23.747], [3.872, 4.467, 23.693], [1.232, 3.007, 20.05], [0.917, 9.531, 16.151], [0.367, 9.713, 23.692], [3.87, 5.841, 22.221], [9.806, 1.681, 15.555], [9.89, 2.834, 19.298], [7.376, 2.025, 23.762], [3.872, 0.594, 22.233], [0.374, 4.468, 23.688], [3.113, 1.73, 16.905], [5.626, 9.68, 21.742], [2.122, 6.96, 21.923], [5.626, 3.176, 23.328], [2.125, 1.708, 21.939], [8.619, 1.264, 17.178], [5.622, 6.954, 21.931], [0.585, 5.102, 19.965], [2.119, 9.684, 21.737], [9.124, 4.433, 21.738], [2.125, 3.179, 23.323], [5.625, 1.704, 21.946], [2.793, 5.367, 15.889], [1.738, 5.984, 14.37], [9.122, 1.708, 21.941], [7.373, 0.591, 22.234], [1.919, 8.038, 19.317], [2.934, 3.392, 15.738], [3.802, 0.442, 20.144], [2.121, 8.424, 23.316], [9.38, 3.562, 16.06], [5.601, 0.588, 19.178], [0.371, 5.843, 22.215], [7.376, 4.466, 23.696], [9.116, 9.683, 21.74], [9.227, 0.579, 18.994], [2.127, 6.189, 18.861], [0.372, 7.272, 23.743], [7.116, 3.162, 16.685], [4.247, 3.106, 13.849], [5.431, 4.869, 17.086], [3.118, 9.651, 13.414], [9.632, 5.804, 16.156], [7.402, 5.975, 20.13], [6.104, 9.537, 18.194], [2.155, 0.976, 12.764], [4.568, 8.59, 16.884], [0.389, 7.625, 15.316], [1.262, 7.295, 14.253], [5.385, 0.949, 15.16], [3.992, 1.042, 14.983], [7.708, 9.101, 14.928], [5.912, 10.23, 15.418], [2.783, 9.085, 15.474], [0.057, 2.69, 12.465], [1.603, 8.146, 13.279], [8.738, 9.202, 19.126], [6.024, 2.158, 14.994]]}, "structure_after_r2SCAN": {"cell_angstrom": [10.5, 10.5, 29.0], "elements": "O O Si O Si O O O O O Si Si O O O O O O O Si O O Si O O O O O Si O O O O Si O Si O Si O O Si O O O Si O O O Si O Si Si Si Si Si O O O O O O O O O Si Si Si Si O Si O Si O O O Hf O O O O O O O Hf Hf O O O O O Hf Hf O O O O O O Hf Hf O O Hf O Hf O O Hf Hf O Hf Hf O O Hf O Hf O O Hf O O O O O O Hf O Hf O O Hf O O O Hf O Hf Hf O O Hf Hf O Gd Gd O Gd Gd O O O Gd O B B O Gd O O O O O O", "tags": "11101100100001111100010011001010101110101001101101000000001100000111111121221212111222211121221111211111122112211222122221212222112211121122211211111111111111111111", "positions_angstrom": [[2.243, 3.509, 11.962], [10.193, 4.674, 9.481], [2.145, 0.575, 9.49], [2.556, 7.418, 8.708], [1.348, 2.113, 11.857], [8.444, 1.744, 13.758], [2.048, 0.667, 7.881], [3.734, 3.728, 5.947], [1.63, 9.566, 9.851], [0.396, 8.59, 7.663], [4.088, 7.032, 8.358], [5.14, 9.681, 6.828], [4.251, 5.845, 7.27], [4.742, 2.571, 11.811], [5.059, 10.439, 11.973], [8.09, 3.972, 12.382], [0.147, 7.348, 9.86], [0.714, 5.601, 11.652], [7.866, 5.01, 7.558], [4.957, 4.532, 6.632], [5.914, 10.472, 8.03], [8.268, 10.481, 9.239], [1.022, 4.642, 8.521], [4.654, 8.32, 7.568], [6.265, 1.363, 10.132], [6.361, 8.917, 10.187], [7.579, 8.41, 7.859], [7.849, 2.363, 8.298], [8.844, 2.528, 12.422], [9.134, 9.117, 5.786], [9.601, 10.306, 15.155], [1.551, 3.405, 7.609], [7.112, 4.248, 9.932], [1.189, 8.236, 9.011], [7.192, 8.961, 12.746], [10.121, 5.977, 10.51], [4.768, 7.967, 12.019], [7.139, 3.821, 8.378], [3.444, 5.738, 11.777], [9.204, 5.132, 5.415], [2.141, 4.963, 11.247], [6.347, 9.361, 5.753], [3.873, 10.435, 6.155], [2.222, 4.871, 9.612], [5.985, 9.084, 11.754], [7.524, 7.031, 5.672], [6.119, 5.708, 11.847], [1.214, 1.667, 10.282], [2.306, 0.413, 6.297], [3.67, 0.824, 9.973], [7.704, 5.474, 6.01], [7.001, 9.549, 8.853], [0.225, 5.644, 5.803], [2.143, 3.384, 6.067], [7.676, 8.526, 6.233], [5.615, 3.677, 7.848], [6.231, 4.824, 5.603], [2.024, 1.841, 5.564], [4.851, 6.618, 9.714], [8.659, 1.88, 10.953], [0.423, 7.21, 5.347], [0.58, 5.734, 7.397], [1.295, 9.807, 5.632], [1.266, 4.502, 5.238], [0.193, 8.676, 6.072], [4.8, 6.482, 11.329], [7.471, 5.001, 11.304], [7.802, 1.464, 9.671], [8.615, 6.134, 11.043], [5.572, 5.864, 15.481], [5.449, 7.462, 15.351], [4.898, 1.265, 10.959], [8.818, 7.162, 21.667], [2.085, 2.954, 18.404], [7.068, 9.915, 23.441], [5.321, 8.626, 23.061], [3.502, 5.727, 19.688], [1.823, 4.642, 21.478], [0.913, 5.521, 17.017], [3.572, 2.232, 23.5], [8.822, 6.187, 17.998], [7.156, 1.106, 19.797], [7.074, 5.284, 15.264], [8.825, 3.383, 23.066], [0.07, 0.798, 21.967], [5.326, 4.634, 21.481], [0.074, 2.232, 23.494], [1.017, 1.351, 15.873], [0.111, 10.142, 17.898], [6.914, 3.972, 18.657], [8.819, 8.627, 23.06], [8.636, 4.761, 19.345], [3.566, 9.916, 23.435], [7.07, 7.474, 23.488], [5.583, 7.22, 18.2], [4.343, 5.258, 14.544], [8.017, 7.915, 16.325], [0.299, 1.053, 19.912], [7.07, 6.043, 21.961], [7.513, 7.806, 18.217], [4.785, 1.98, 17.568], [3.098, 6.764, 17.089], [5.395, 5.437, 18.922], [2.65, 10.478, 17.491], [1.72, 10.134, 19.25], [3.567, 7.476, 23.487], [3.57, 4.672, 23.433], [0.922, 3.208, 19.842], [0.788, 9.759, 16.066], [0.066, 9.917, 23.432], [3.569, 6.045, 21.961], [9.607, 1.848, 15.445], [9.606, 3.018, 19.044], [7.074, 2.23, 23.502], [3.571, 0.798, 21.973], [0.072, 4.673, 23.429], [2.855, 1.928, 16.783], [5.324, 9.885, 21.483], [1.821, 7.165, 21.663], [5.325, 3.38, 23.068], [1.823, 1.912, 21.679], [8.36, 1.393, 16.997], [5.32, 7.158, 21.671], [0.272, 5.301, 19.749], [1.818, 9.888, 21.477], [8.823, 4.637, 21.478], [1.823, 3.384, 23.063], [5.323, 1.909, 21.686], [2.45, 5.496, 15.693], [1.315, 6.12, 14.24], [8.821, 1.913, 21.682], [7.072, 0.795, 21.974], [1.676, 8.204, 19.029], [2.613, 3.541, 15.588], [3.465, 0.631, 19.892], [1.819, 8.628, 23.057], [9.132, 3.719, 15.887], [5.325, 0.769, 19.064], [0.069, 6.047, 21.956], [7.075, 4.671, 23.436], [8.814, 9.888, 21.481], [8.939, 0.705, 18.807], [1.851, 6.338, 18.646], [0.071, 7.477, 23.483], [6.888, 3.314, 16.502], [4.007, 3.165, 13.732], [5.2, 5.001, 16.915], [3.022, 9.604, 13.264], [9.349, 5.997, 15.886], [7.127, 6.17, 19.885], [5.763, 9.728, 18.089], [2.135, 1.024, 12.7], [4.314, 8.692, 16.752], [0.154, 7.904, 15.166], [0.965, 7.48, 14.098], [5.124, 1.046, 15.076], [3.734, 1.189, 14.96], [7.595, 9.411, 14.824], [5.615, 10.302, 15.264], [2.575, 9.141, 15.294], [-0.029, 2.629, 12.535], [1.376, 8.242, 13.073], [8.379, 9.351, 18.904], [5.804, 2.224, 14.859]]}, "run_times": ["melt and quench of 2 cells with the learned potential PET-MAD, 64 runs (164 atoms): 2,567 to 9,556 s each on 4 vCPUs (AMD EPYC, Intel Xeon).", "r²SCAN relaxation in VASP, 128 runs (164 atoms): 756 to 5,720 s each on 16 vCPUs (AMD EPYC, Intel Xeon).", "HSE06 single point in VASP, 4 runs (164 atoms): 1,456 to 2,248 s each on 16 vCPUs (AMD EPYC, Intel Xeon)."]}